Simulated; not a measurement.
{"film": "amorphous In–Ga oxide (In:Ga = 1:2)", "defect": "one added H", "method": "Plane-wave PAW DFT in VASP 6.6.1, with the potentials In_d, Ga_d_GW, Zn, O and H, at 450 eV, in a periodic amorphous cell of about 72 metal atoms, made self-consistent at the one k-point (¼, ¼, ¼). Each run begins with a rough one in PBEsol, which in a charged cell gives a BRMIX warning, as it starts from neutral atoms. Every run is a single point at a structure that r²SCAN relaxed in our DFT code, in a cell that a learned potential had quenched. A defect's structure is a minimum from a search about one site. It needn't be the lowest there, nor its charge the stable one. The cell has one defect for about 100 O, and a uniform background cancels any charge. Its O are matched to the perfect film's by the least movement, which also names any vacant site, and a distance from the defect is from the nearest of that site and its H. r²SCAN and LAK are meta-GGAs, and HSE06 is a screened hybrid. A shift is a core electron's binding energy, as XPS sees it, less its element's mean in the perfect cell. An initial-state shift has no hole, and is that of the depth of r²SCAN's 1s level, for the metals too. A shift with the hole comes from the cost in total energy of taking an electron from one atom's O 1s, In 3d, Ga 2p or Zn 2p shell and out of the cell, while the valence electrons relax, without spin, and the atoms and the other core electrons are held. That cost less the 1s level's depth is set against its mean over eight O, or two atoms of that metal, drawn at random from the perfect cell, and the difference is added to the initial-state shift. A defect's cell is aligned with the perfect one on the levels of the half of the atoms that lie furthest from the defect. The atoms described are any hydroxyl's O, the nearest metal to any H on metal and, where electrons are trapped, the nearby metal or pair of metals whose spheres gain most s electrons in r²SCAN. Beside an H, those must also match the metals that hold the electrons in our DFT code. If that leaves no O or no metal, the most changed one is added, which is that within 4 Å whose 1s level the defect moves most, up or down. In, Ga and Zn count as bonded to O within 2.65, 2.35 and 2.5 Å, and to H within 2.45, 2.2 and 2.25, and H to O within 1.3.", "film's_making": "The film is modelled by 8 cubic, periodic and stoichiometric cells of 180 atoms, with no surface and no hydrogen of their own. A learned potential cooled each from a melt, at 10 K/ps from 1,900 to 700 K, at no pressure. r²SCAN relaxed the cells to zero pressure, though a cube keeps a shear stress of about 1 GPa, and aged them: it put a vacancy (neutral, and +2) or a proton at each O, or a hydride beside each metal atom, relaxed, undid that and relaxed again, and kept any form that was over 0.04 eV lower with no O–O or metal–metal bond. A wider search can still find lower ones. A sputtered or ALD film isn't made so, and its structure may differ.", "known_errors": "An initial-state shift can have the wrong sign beside a defect: in our first 450 or so defects, r²SCAN's hole added 0.4 to 1.0 eV at a hydroxyl, and took 0.3 to 1.0 eV from a metal with trapped electrons, 0.2 ± 0.1 from a hydride's metal and 0.1 ± 0.2 from an O beside a vacancy. Beside a charged defect that was alone, with no free carriers, the shifts would be roughly 0.2 eV higher for each positive charge and lower for each negative one, which can be 100% of them, and that isn't added. The few drawn atoms leave the zero of the shifts with a hole unsure by about 0.04 eV, or 8% of a shift of 0.5 eV. In five defects' cells, a cutoff of 600 eV or four k-points moved r²SCAN's shifts by at most 0.01 eV, or 2% of their mean size. Between gases, such shifts were within about 5% of those of PySCF with all electrons, though each metal had only two or three gases. No larger cell was tried, and no second code has repeated a film.", "lab_check": "Against hydroxyls' measured O 1s shifts in eight crystalline hydroxides and oxyhydroxides, r²SCAN's were 14% (0.16 eV) off on average, mostly too small, which passes our bar of 25%. LAK's and HSE06's were 12% off. In amorphous InGaZnO₄, ZnGa₂O₄ and ZnAl₂O₄, seven separations of O 1s from a metal's line, less the same in that metal's own oxide, were 92% (0.23 eV) off in r²SCAN, which misses that bar, though the sources themselves scatter by 0.1 to 0.3 eV. The shifts of metal–metal bonds in GaSe and InSe had the right sign and were 33% too small, but are too few for a test. No shift at a vacancy or a hydride was checked.", "series": "XPS shifts: added H atoms in amorphous In–Ga oxide (In:Ga = 1:2)", "cell": {"name": "cell 3, site 99", "atoms_with_no_defect": "In24 Ga48 O108", "side_Å": 12.97, "film's_density_g/cm³": 5.82}, "charge": "−1", "hydrogen_is": "H on metal", "atoms_within_4_Å_of_the_defect_or_described_below,_by_their_numbers_in_this_cell,_xyz_in_Å": "H 180: 0.00 0.00 0.00; Ga 59: -0.22 0.69 1.46; Ga 58: 0.09 -1.85 -0.61; O 140: -2.00 -0.18 1.39; O 99: 1.88 0.96 1.23; O 113: -0.80 -1.06 -2.05; O 78: 1.93 -1.26 -0.90; O 110: 0.05 -2.16 1.28; O 72: -0.49 2.50 1.08; O 137: 0.98 1.62 -2.11; Ga 62: 2.79 -0.51 0.55; Ga 53: 0.10 0.27 -2.99; In 7: -0.17 2.90 -0.95; In 14: -3.15 0.30 -0.27; Ga 40: -1.77 -1.99 1.72; O 111: -2.05 1.98 -1.42; O 150: -2.06 -2.45 -0.27; O 174: 0.23 0.48 3.31; Ga 30: 2.22 2.79 1.09; Ga 39: 2.74 -0.98 -2.54; O 131: 0.55 -3.61 -1.30", "about_this_form": ["This form came from a search for H on metal, which usually isn't the lowest at this charge: in r²SCAN a hydroxyl beside a metal–metal bond is often lower."], "atoms": [{"line": "O 1s of atom 140", "is": "the most changed O within 4 Å", "neighbours_(and_how_many_O_each_metal_has)": "Ga at 1.86 Å (5 O), Ga at 1.98 Å (4 O), In at 2.07 Å (5 O)", "from_the_defect_Å": 2.44, "in_the_perfect_film": "Ga at 1.87 Å (4 O), Ga at 1.90 Å (5 O), In at 2.11 Å (5 O)", "moved_from_there_Å": 0.43, "initial-state_shift_in_r²SCAN_eV": -0.35, "of_which_the_change_from_the_perfect_film_eV": -0.65, "shift_with_the_hole_eV": {"r²SCAN": -0.4, "LAK": -0.4, "HSE06": -0.4}}, {"line": "Ga 2p of atom 59", "is": "the nearest metal to an H on metal", "neighbours": "O at 1.87, 1.92, 1.98 and 2.13 Å; H at 1.63 Å; nearest metal Ga at 3.11 Å", "from_the_defect_Å": 1.63, "in_the_perfect_film": "O at 1.83, 1.85, 1.87 and 1.95 Å; nearest metal Ga at 3.04 Å", "moved_from_there_Å": 0.35, "initial-state_shift_in_r²SCAN_eV": -0.27, "of_which_the_change_from_the_perfect_film_eV": -0.46, "shift_with_the_hole_eV": {"r²SCAN": -0.42, "LAK": -0.43, "HSE06": -0.45}}], "other_atoms_within_4_Å": {"columns": "the atom (and its neighbours), its distance from the defect in Å, its initial-state shift in r²SCAN, and the change in that from the perfect film, in eV", "rows": ["Ga 58 (5 O and 1 H, was 5 O) 1.95 0.15 -0.11", "O 99 (Ga3) 2.44 0.03 -0.56", "O 113 (InGa2) 2.45 -0.14 -0.30", "O 78 (Ga3) 2.48 0.19 -0.07", "O 110 (InGa2) 2.51 0.23 -0.18", "O 72 (In2Ga) 2.77 -0.47 -0.19", "O 137 (In2Ga) 2.83 -0.56 -0.01", "Ga 62 (4 O) 2.89 -0.08 -0.14", "Ga 53 (4 O) 3.01 -0.66 -0.01", "In 7 (5 O) 3.06 -0.36 -0.03", "In 14 (5 O) 3.17 0.30 -0.10", "Ga 40 (5 O) 3.18 0.10 -0.33", "O 111 (In3Ga) 3.18 -0.31 -0.08", "O 150 (InGa3) 3.22 -0.08 -0.21", "O 174 (InGa2) 3.35 0.02 -0.18", "Ga 30 (4 O) 3.73 -0.20 -0.19", "Ga 39 (4 O) 3.87 -0.23 -0.03", "O 131 (Ga3) 3.88 0.56 -0.19"]}, "initial-state_shifts_in_r²SCAN_of_the_cell's_108_O": {"mean_change_from_the_perfect_film_of_the_11_within_4_Å_eV": -0.24, "greatest_eV": {"here": 1.06, "at_the_same_sites_in_the_perfect_film": 1.06}, "number_over_+0.8_eV": {"here": 1, "at_the_same_sites_in_the_perfect_film": 1}}, "rough_addition_to_the_shifts_beside_the_defect_if_it_were_alone,_with_no_background_or_free_carriers,_as_a_point_charge_in_the_film's_calculated_static_permittivity_eV": -0.2, "mean_seconds_for_one_hole_on_16_vCPUs,_with_the_last_two_starting_from_r²SCAN's_orbitals": {"the start in PBEsol": 214, "r²SCAN": 325, "LAK": 406, "HSE06": 2031}, "run_times": ["r²SCAN ground state, with core levels and field gradients, in VASP, 2 runs (180 to 181 atoms): 755 to 1,068 s each on 16 vCPUs (AMD EPYC, Intel Xeon).", "single points with a core hole in r²SCAN, then LAK, then HSE06, in VASP, 2 runs (181 atoms): 2,474 to 3,479 s each on 16 vCPUs (Intel Xeon).", "LAK ground state, with core levels and field gradients, in VASP (181 atoms): 866 s on 16 vCPUs (Intel Xeon).", "HSE06 ground state, with core levels and field gradients, in VASP (181 atoms): 3,259 s on 16 vCPUs (AMD EPYC)."]}